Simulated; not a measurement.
{"formula": "ZrTiMn", "space_group": "Imma", "property": "magnetic moments under pressure", "method": {"name": "r²SCAN, from cells of slightly less and more volume with the shape and atoms relaxed, at 0 K", "program": "dft", "known_error": "In our tests of r²SCAN on three strongly magnetic metals, the net moment's fall with pressure was within 12% of the measured one in two of them, but three times too small in YFe₂, and in 29 crystals whose d ln m/d ln V was 1 or more, another meta-GGA found no magnetic order in half, and typically differed by a factor of two in the rest."}, "notes": ["r²SCAN can give V, Cr or Mn moments that are too large, or that the real metal lacks, and may then make it far too soft. In one test, on ten metals in which a third or more of the atoms were of those elements and had at least 1 μB, three bulk moduli were 24 to 43% below the measured ones, and the rest within 18%.", "The remaining notes are on the crystal's structure and ground state.", "r²SCAN can give a metal moments that are too large, or that the real one lacks, and can choose the wrong order.", "r²SCAN's large moments on Mn made several metals' volumes over 5% too large in our tests."], "values": {"log_moment_slope_with_log_volume": 1.0, "hydrostatic_bulk_modulus_GPa": 87.2}, "structure": {"cell": {"a": 5.392, "b": 5.388, "c": 7.537}, "sites": [["Zr", "4e", 0, 0.25, 0.6216], ["Ti", "4a", 0, 0, 0], ["Mn", "4c", 0.25, 0.25, 0.25]], "relaxed_in": "r²SCAN", "starting_structure": "a calculated one from the Alexandria database"}, "ground_state": {"method": "r²SCAN", "program": "dft", "energy_above_hull_meV_per_atom": 10, "magnetic_order": "ferrimagnetic"}, "notes_on_the_results": {"notes": ["With 2% less and more volume (steps of 0.02 in ln V), and the shape and atoms relaxed, in the same magnetic order, the pressure changes by +1.79 and −1.70 GPa, which is a bulk modulus of 87.2 GPa. Each 1% of volume changes a by 0.28%, b by 0.32% and c by 0.41%.", "The integral of the spin density's size, which is 1.92 μB per atom, changes by −2.04% when squeezed and by +1.95% when stretched, so d ln m/d ln V is 1.00. The net moment changes by −0.058 and +0.057 μB per formula unit."]}, "run_times": {"this_property": ["r²SCAN relaxation in a fixed cell, 6 runs (6 atoms, 9×9×9 k-mesh, spin-polarised): from 14 s to 21 s (both of those: 2 steps) on 16 vCPUs (AMD EPYC), summing to 1.9 min."]}}